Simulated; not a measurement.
{"formula": "Rh2Al5", "space_group": "P6_3/mmc", "property": "core-level binding energy in X-ray photoemission", "of": {"line": "Rh 3d5/2"}, "method": {"name": "HSE06 without the valence electrons' spin–orbit coupling, with a core electron lifted to the Fermi level on one atom in a supercell of 28 atoms, and the valence electrons relaxed (ΔSCF)", "program": "dft", "known_error": "In our tests without moments, this calculation in HSE06 put 15 measured lines of elements past Ti too low by 0.4 to 2.8 eV, so only differences between one element's crystals should be set against measurements."}, "notes": ["The sites of Rh are numbered as the structure lists them, and a value without a site is the mean over its atoms.", "The energies are the calculation's own, with no measured line to set their scale. In the supercell, the DFT code's search for a lower state of the electrons was off. Satellites, vibrations and surfaces are left out."], "structure": {"cell": {"a": 7.898, "c": 7.837}, "sites": [["Rh", "2c", "1/3", "2/3", 0.25], ["Rh", "6h", 0.8702, 0.7404, 0.25], ["Al", "2a", 0, 0, 0], ["Al", "6h", 0.5282, 0.0564, 0.25], ["Al", "12k", 0.192, 0.384, 0.0596]], "relaxed_in": "r²SCAN", "starting_structure": "a calculated one from the Materials Project"}, "values": {"binding_energy_from_the_fermi_level_eV": 306.0, "binding_energy_from_the_fermi_level_by_site_eV": {"Rh1": 306.06, "Rh2": 305.98}, "counted_from": "the Fermi level"}, "ground_state": {"method": "r²SCAN", "program": "dft", "energy_above_hull_meV_per_atom": 0, "magnetic_order": "none"}, "notes_on_the_results": {"notes": ["The same calculation in plain r²SCAN gives a mean of 308.12 eV. Part of that difference is the core's own, and alike in all of the element's crystals.", "The energies include −0.08 eV, by which a finer search of the k-points moves their zero in the ground state's own functional."]}, "run_times": {"this_property": ["HSE06 single point (28 atoms, 4×4×4 k-mesh): 1.9 min on 16 vCPUs (AMD EPYC).", "HSE06 ΔSCF core-level binding energy from a ground state and a spin-polarised core-hole run (28 atoms, 4×4×4 k-mesh): 9.3 min on 16 vCPUs (Intel Xeon).", "HSE06 ΔSCF core-level binding energy from a ground state and a spin-polarised core-hole run (28 atoms, 4×4×4 k-mesh): 5.5 min on 32 vCPUs (AMD EPYC).", "r²SCAN single point (28 atoms, 4×4×4 k-mesh): 8 s on 4 vCPUs (AMD EPYC).", "r²SCAN ΔSCF core-level binding energy from a ground state and a spin-polarised core-hole run, 2 runs (28 atoms, 4×4×4 k-mesh): 34 s to 2.1 min each on 16 vCPUs (Intel Xeon).", "Together these used 6.6 vCPU-hours."]}}